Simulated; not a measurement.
{"material": "amorphous Si₀.₆Hf₀.₄O₂ on 3C-SiC", "family": "amorphous insulators on silicon, germanium and other cubic channels", "design": {"channel": "3C-SiC", "host": "Si", "guest": "Hf", "share": 0.4, "nitrogen": 0}, "what": "one cell of amorphous Si₀.₆Hf₀.₄O₂", "formula": "Hf14O70Si21", "method": "Quenched from the melt with the learned potential PET-MAD, which also gave the vibrations, and relaxed with its cell in r²SCAN (our DFT code). The gap with vibrations is from one snapshot, so its difference from the gap at rest is noisy. A gap is at Γ. It passes over one filled level for every 20 anions, and up to as many empty ones that are spread over fewer than ten atoms. The optical permittivity is from r²SCAN in VASP.", "check_against_measurements": {"summary": "This method failed its check, against internal photoemission from one group on 12 channels and photoemission from seven groups on silicon. Between channels, a change in the insulator's conduction edge over the channel's valence edge was 0.68 eV off (root mean square), where 0.5 was allowed and predicting no change gives 0.70. A change of insulator was 0.69 eV off for electrons, against 0.64, and 0.87 for holes, against 0.92. Without silica, both were about twice as far off as predicting no change. Against internal photoemission, the conduction edges of insulators other than silica lay 0.5 eV too low on silicon, on average, and 0.5 eV too high on germanium. Barriers for holes were 0.7 eV too high on average, and Al₂O₃'s and HfO₂'s on silicon 0.9 to 2.3 eV too high. Nine of the alloy channels weren't compared, SiGe among them. The channel's gap, which the barrier for electrons subtracts, is unchecked, as are the density, the permittivity and the bonds.", "properties": {}}, "caveats": ["By our own rule, a cell is partly crystallised if its cations' strongest Bragg peak is over half a perfect crystal's. Glassy ones have 0.15 to 0.4 of it, and some lie between.", "The hybrid's gaps of these glasses can miss those of real films by about 2 eV either way. Silica's is 9.9 eV against a measured 8.9 (Afanas'ev and Stesmans, 2000)."], "quench_ps": 13.8, "partly_crystallised": false, "density_g_cm3": 4.085, "optical_permittivity_zz": 2.503, "gap_ev": {"r2scan": 5.399, "hse06": 6.018, "dielectric_dependent_pbe0": 8.262, "dielectric_dependent_pbe0_with_vibrations": 7.915}, "cations": {"Hf": {"anions_around": 5.0, "median_bond_angstrom": 1.987}, "Si": {"anions_around": 4.0, "median_bond_angstrom": 1.623}}, "largest_force_left_ev_angstrom": 0.037, "structure_from_learned_potential": {"lattice_angstrom": [[11.942, 0.0, 0.0], [0.0, 11.942, 0.0], [0.0, 0.0, 11.942]], "sites_fractional": [["Si", 0.8834, 0.0066, 0.794], ["O", 0.1379, 0.3828, 0.9442], ["Si", 0.5162, 0.6994, 0.1485], ["Si", 0.3671, 0.5331, 0.4502], ["Hf", 0.1004, 0.4298, 0.7896], ["O", 0.2589, 0.4385, 0.7598], ["O", 0.6671, 0.4428, 0.0384], ["Si", 0.063, 0.0312, 0.9724], ["Si", 0.9782, 0.1484, 0.3739], ["O", 0.8818, 0.9423, 0.6723], ["Si", 0.5353, 0.8456, 0.9371], ["O", 0.4399, 0.5217, 0.5673], ["O", 0.4261, 0.1595, 0.0911], ["O", 0.6725, 0.9708, 0.645], ["O", 0.6278, 0.6136, 0.645], ["O", 0.83, 0.6516, 0.2519], ["O", 0.4568, 0.9197, 0.6642], ["Hf", 0.2404, 0.8179, 0.9498], ["O", 0.8637, 0.1394, 0.7656], ["O", 0.0468, 0.6429, 0.1874], ["O", 0.9543, 0.8312, 0.2664], ["Si", 0.0207, 0.6934, 0.8444], ["O", 0.0017, 0.3283, 0.1124], ["Hf", 0.7427, 0.7141, 0.7828], ["Hf", 0.7345, 0.0343, 0.0228], ["O", 0.3383, 0.1947, 0.8924], ["Si", 0.6566, 0.6985, 0.5394], ["O", 0.2289, 0.0396, 0.1805], ["O", 0.0932, 0.1704, 0.978], ["O", 0.2096, 0.2762, 0.1486], ["O", 0.5512, 0.7788, 0.5245], ["O", 0.0066, 0.6564, 0.9763], ["O", 0.1152, 0.4366, 0.2752], ["O", 0.9503, 0.3175, 0.8881], ["Hf", 0.3266, 0.2828, 0.4895], ["O", 0.5304, 0.0896, 0.5384], ["O", 0.5065, 0.5638, 0.1242], ["Si", 0.5928, 0.4616, 0.1495], ["Hf", 0.1106, 0.9317, 0.2199], ["O", 0.8306, 0.1641, 0.9782], ["O", 0.1283, 0.7784, 0.8355], ["O", 0.5673, 0.7624, 0.0389], ["Hf", 0.2592, 0.1462, 0.0628], ["Hf", 0.0893, 0.5115, 0.4175], ["O", 0.9975, 0.6457, 0.3951], ["Si", 0.7788, 0.9114, 0.59], ["O", 0.2225, 0.661, 0.0164], ["O", 0.5358, 0.096, 0.7663], ["Hf", 0.4981, 0.1415, 0.9197], ["O", 0.9847, 0.4182, 0.5055], ["O", 0.7558, 0.7709, 0.6088], ["O", 0.7922, 0.9592, 0.8829], ["O", 0.4503, 0.9191, 0.3448], ["Si", 0.0436, 0.3046, 0.5514], ["Si", 0.0977, 0.3208, 0.2111], ["O", 0.6152, 0.801, 0.8362], ["O", 0.5213, 0.3054, 0.8869], ["O", 0.0535, 0.3101, 0.6849], ["O", 0.0048, 0.999, 0.8553], ["O", 0.4126, 0.6289, 0.3711], ["Si", 0.9566, 0.6947, 0.2766], ["O", 0.0403, 0.5804, 0.7714], ["O", 0.4998, 0.4857, 0.7756], ["O", 0.1961, 0.9921, 0.9636], ["Si", 0.5412, 0.2087, 0.1524], ["Hf", 0.4804, 0.0688, 0.383], ["O", 0.4013, 0.8458, 0.9152], ["O", 0.0196, 0.0189, 0.3449], ["O", 0.7032, 0.6375, 0.4312], ["O", 0.5721, 0.9773, 0.9688], ["O", 0.3347, 0.8002, 0.5175], ["Si", 0.1002, 0.6842, 0.071], ["O", 0.6165, 0.7126, 0.2427], ["Hf", 0.3519, 0.7864, 0.3449], ["Hf", 0.3802, 0.3342, 0.7881], ["O", 0.7616, 0.9695, 0.1689], ["Hf", 0.8495, 0.966, 0.3073], ["O", 0.382, 0.4068, 0.4012], ["Si", 0.7048, 0.6246, 0.2943], ["O", 0.1986, 0.8265, 0.3078], ["O", 0.1688, 0.3182, 0.4977], ["O", 0.9004, 0.7467, 0.8104], ["Si", 0.0426, 0.2995, 0.988], ["O", 0.3884, 0.2709, 0.6422], ["O", 0.4013, 0.7564, 0.1825], ["Si", 0.4933, 0.5787, 0.6757], ["O", 0.532, 0.3418, 0.1725], ["O", 0.7445, 0.3142, 0.8241], ["O", 0.0531, 0.2299, 0.2993], ["O", 0.6697, 0.4987, 0.2566], ["O", 0.7908, 0.9216, 0.4572], ["O", 0.1223, 0.821, 0.0831], ["O", 0.624, 0.1713, 0.0481], ["Hf", 0.6444, 0.43, 0.8788], ["O", 0.9905, 0.1884, 0.5036], ["O", 0.4341, 0.6993, 0.6958], ["Si", 0.4358, 0.8013, 0.6017], ["O", 0.0037, 0.0038, 0.0887], ["O", 0.3431, 0.153, 0.3954], ["O", 0.2352, 0.5527, 0.4792], ["Si", 0.8434, 0.2327, 0.8623], ["O", 0.7276, 0.5678, 0.8416], ["O", 0.5691, 0.1445, 0.2654], ["Si", 0.5467, 0.022, 0.654], ["O", 0.8493, 0.1304, 0.338]]}, "structure_after_r2scan": {"lattice_angstrom": [[12.135, -0.134, 0.039], [-0.134, 11.858, -0.144], [0.039, -0.144, 11.893]], "sites_fractional": [["Si", 0.8832, 0.0063, 0.7948], ["O", 0.1426, 0.3819, 0.9447], ["Si", 0.514, 0.6986, 0.1485], ["Si", 0.3592, 0.5302, 0.4543], ["Hf", 0.1017, 0.4305, 0.7921], ["O", 0.2565, 0.4332, 0.754], ["O", 0.664, 0.4456, 0.0343], ["Si", 0.0624, 0.0293, 0.9757], ["Si", 0.9785, 0.1523, 0.3703], ["O", 0.8848, 0.944, 0.6696], ["Si", 0.5291, 0.8428, 0.936], ["O", 0.4392, 0.5234, 0.5657], ["O", 0.4257, 0.1568, 0.0893], ["O", 0.6796, 0.9719, 0.6425], ["O", 0.626, 0.6159, 0.6442], ["O", 0.825, 0.656, 0.2502], ["O", 0.4649, 0.9229, 0.6643], ["Hf", 0.2362, 0.8158, 0.948], ["O", 0.8652, 0.1397, 0.7705], ["O", 0.0384, 0.6394, 0.1833], ["O", 0.9563, 0.8321, 0.2619], ["Si", 0.0154, 0.6968, 0.8416], ["O", 0.0123, 0.3328, 0.1188], ["Hf", 0.7402, 0.7197, 0.7809], ["Hf", 0.7277, 0.032, 0.0193], ["O", 0.3405, 0.1936, 0.8912], ["Si", 0.655, 0.6995, 0.5385], ["O", 0.2314, 0.0403, 0.1803], ["O", 0.0946, 0.1695, 0.9827], ["O", 0.2155, 0.277, 0.1513], ["O", 0.5515, 0.7774, 0.5234], ["O", 0.9962, 0.6677, 0.975], ["O", 0.1281, 0.4431, 0.2803], ["O", 0.9525, 0.3161, 0.8988], ["Hf", 0.3282, 0.2728, 0.4982], ["O", 0.5429, 0.0896, 0.5362], ["O", 0.504, 0.5618, 0.1223], ["Si", 0.5894, 0.4618, 0.1459], ["Hf", 0.1149, 0.9327, 0.2248], ["O", 0.8262, 0.1622, 0.9822], ["O", 0.123, 0.7827, 0.8342], ["O", 0.5616, 0.7626, 0.0384], ["Hf", 0.2611, 0.1454, 0.0621], ["Hf", 0.0905, 0.5251, 0.4173], ["O", 0.9912, 0.6514, 0.3934], ["Si", 0.7839, 0.9137, 0.5851], ["O", 0.2094, 0.6555, 0.0069], ["O", 0.5482, 0.1003, 0.7649], ["Hf", 0.498, 0.1436, 0.9157], ["O", 0.0059, 0.4152, 0.5006], ["O", 0.7558, 0.7733, 0.6042], ["O", 0.789, 0.9546, 0.8786], ["O", 0.4554, 0.9149, 0.3464], ["Si", 0.0454, 0.2984, 0.5556], ["Si", 0.1075, 0.3245, 0.2157], ["O", 0.6089, 0.7974, 0.835], ["O", 0.5214, 0.3085, 0.8851], ["O", 0.0381, 0.3145, 0.6895], ["O", 0.0003, 0.9985, 0.8597], ["O", 0.4006, 0.6244, 0.3707], ["Si", 0.9517, 0.6955, 0.2738], ["O", 0.0408, 0.5796, 0.774], ["O", 0.4985, 0.4887, 0.7752], ["O", 0.1929, 0.9905, 0.9628], ["Si", 0.5397, 0.2073, 0.1496], ["Hf", 0.4886, 0.0667, 0.3826], ["O", 0.3969, 0.8409, 0.9159], ["O", 0.0202, 0.0225, 0.3439], ["O", 0.6996, 0.6375, 0.4288], ["O", 0.5671, 0.9761, 0.9658], ["O", 0.3379, 0.8009, 0.5207], ["Si", 0.0929, 0.684, 0.068], ["O", 0.6141, 0.7137, 0.2418], ["Hf", 0.3502, 0.7852, 0.3471], ["Hf", 0.3796, 0.3378, 0.7914], ["O", 0.7604, 0.966, 0.1622], ["Hf", 0.8523, 0.9665, 0.2978], ["O", 0.3662, 0.4011, 0.4066], ["Si", 0.701, 0.6271, 0.2915], ["O", 0.2001, 0.8288, 0.3127], ["O", 0.1732, 0.2809, 0.522], ["O", 0.8992, 0.7466, 0.8018], ["Si", 0.0478, 0.2998, 0.9925], ["O", 0.3994, 0.2701, 0.6474], ["O", 0.4002, 0.7521, 0.1848], ["Si", 0.4928, 0.5805, 0.6757], ["O", 0.5293, 0.3413, 0.17], ["O", 0.7504, 0.3171, 0.8305], ["O", 0.0599, 0.236, 0.305], ["O", 0.6658, 0.4997, 0.2529], ["O", 0.7966, 0.9251, 0.4516], ["O", 0.1273, 0.8193, 0.0879], ["O", 0.6212, 0.1722, 0.0437], ["Hf", 0.6456, 0.4313, 0.8745], ["O", 0.9768, 0.1906, 0.5022], ["O", 0.4352, 0.7014, 0.6966], ["Si", 0.4393, 0.8023, 0.6024], ["O", 0.0077, 0.0007, 0.0941], ["O", 0.3522, 0.1437, 0.4006], ["O", 0.2313, 0.5535, 0.4912], ["Si", 0.8444, 0.2339, 0.8693], ["O", 0.7244, 0.5737, 0.8384], ["O", 0.5702, 0.144, 0.2608], ["Si", 0.5572, 0.0239, 0.6518], ["O", 0.8549, 0.1327, 0.3231]]}, "run_times": ["r²SCAN and HSE06 on the channel's crystal in our DFT code (8 atoms): 9 s on 16 vCPUs (AMD EPYC).", "melt, quench and vibrations of the glass with PET-MAD, 6 runs (105 atoms): 2,410 to 2,754 s each on 4 vCPUs (AMD EPYC).", "r²SCAN relaxation of the glass in our DFT code, 6 runs (105 atoms): 123 to 707 s each on 16 vCPUs (AMD EPYC, Intel Xeon).", "levels of the glass in our DFT code, once with HSE06 and twice with dielectric-dependent PBE0, 6 runs (105 atoms): 325 to 522 s each on 16 vCPUs (AMD EPYC).", "melt and quench of the insulator on the channel with PET-MAD, 10 runs (240 atoms): 622 to 1,269 s each on 16 vCPUs (AMD EPYC, Intel Xeon).", "r²SCAN relaxation of the stack in our DFT code, 10 runs (240 atoms): 90 to 323 s each on 16 vCPUs (AMD EPYC, Intel Xeon)."]}